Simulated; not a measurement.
{"formula": "Pt6Cu5Si", "space_group": "Cmmm", "property": "orbital make-up of the electronic states", "method": {"name": "r²SCAN, with Löwdin's projections of the states", "program": "our DFT code", "known_error": "In our tests on 61 crystals, our DFT code and VASP agreed within 0.05 eV on a centre and 1 point on a share nine times in ten, but another choice of orbitals often changes a share by 10 to 60% of itself, and typically moves a centre by 0.1 eV, or by 0.3 for an early metal's d and 0.7 for a metal's p."}, "notes": ["Our DFT code projects the states on free atoms' orbitals, made orthogonal by Löwdin's method, and our own script averages over energy, so counts and shares are approximate.", "A shell's centre is the mean energy of the middle 80% of its filled states, over all its element's atoms, and its marks are the means around their 10% and 90% points. Its count includes its share of the bonds, so a formally empty shell has one too.", "Energies are from the Fermi level, and states are counted down to −12 eV, or −17 for Si 3p. A shell may have gaps between its marks, so its centre is a mean and needn't be a level. Weight in a distant band can pull a mark far out, and the centre too.", "Densities of states are of both spins, and are converged to about 5%, except beside narrow peaks and in dips. Those at the Fermi level are averaged over about 0.1 eV, so beside a steep edge they take in its tail.", "The rest of the states lies in shells that aren't named, such as most elements' outer s, or in no orbital, as between the atoms. Most metals' empty p shells aren't projected on, so their neighbours' counts and shares take in part of that weight.", "These states are calculated without spin–orbit coupling, which would split Pt 5d."], "caution": "The crystal's structure or ground state is in some doubt; see the notes after the results.", "structure": {"cell": {"a": 3.976, "b": 11.93, "c": 6.788}, "sites": [["Pt", "4k", 0, 0, 0.2721], ["Pt", "8n", 0, 0.3369, 0.252], ["Cu", "2b", 0.5, 0, 0], ["Cu", "4i", 0, 0.1645, 0], ["Cu", "4j", 0, 0.1761, 0.5], ["Si", "2c", 0.5, 0, 0.5]], "relaxed_in": "r²SCAN", "starting_structure": "a calculated one from the Alexandria database"}, "values": {"filled_shells": {"Pt 5d": {"electrons_per_atom": 9.1, "centre_eV": -3.38, "lower_mark_eV": -5.8, "upper_mark_eV": -0.9}, "Cu 3d": {"electrons_per_atom": 9.7, "centre_eV": -2.4, "lower_mark_eV": -4.4, "upper_mark_eV": -1.0}, "Si 3p": {"electrons_per_atom": 2.8, "centre_eV": -5.51, "lower_mark_eV": -7.8, "upper_mark_eV": -1.6}}, "states_at_the_fermi_level_per_eV_per_atom": 0.34, "mean_states_per_eV_per_atom_in_ranges_from_the_fermi_level": {"−1.5 to 0 eV": 1.33, "−0.3 to 0 eV": 0.46, "0 to 0.3 eV": 0.32, "0 to 1.5 eV": 0.25}, "shares_at_the_fermi_level_percent": {"Pt 5d": 48, "Cu 3d": 23, "Si 3p": 5, "the rest": 24}, "states_at_the_fermi_level_per_eV_per_atom_of_its_element": {"Pt 5d": 0.33, "Cu 3d": 0.19, "Si 3p": 0.2}}, "ground_state": {"method": "r²SCAN", "program": "our DFT code", "energy_above_hull_meV_per_atom": 11, "magnetic_order": "none"}, "notes_on_the_results": {"notes": ["Within 1.5 eV of the Fermi level the density of states, per eV and atom and averaged over about 0.1 eV, is highest (2.45) at the lower end of that range. Within 1.5 eV of the Fermi level it is lowest (0.21) at +0.80 eV.", "The remaining notes are on the crystal's structure and ground state.", "The crystal lies 11 meV per atom above another structure of this formula, one built by analogy with a form of Pt₆Cu₅Sn, in space group Immm."]}, "run_times": {"this_property": ["Our DFT code, r²SCAN single point with density of states (12 atoms, 600 k-points, 2,890-point k-mesh for the density of states): 59 s on 16 vCPUs (AMD EPYC)."]}}